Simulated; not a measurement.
{"fragment": "Hdmap", "formula": "C5H13NO", "abbreviations": {"Hdmap": "1-dimethylamino-2-propanol, C5H13NO"}, "face": "δ-Ni₂Si(100)", "about": "Part of a network of reactions for the thermal atomic layer deposition of Ni2Si on itself. The slab was cut from the crystal at rev-vdW-DF2's lattice (a = 5.016, b = 3.715, c = 7.040 Å), and is 6.9 Å thick, with its lowest 44% of atoms held and Ni outermost. In rev-vdW-DF2 it had the lowest surface energy, by only 1 to 3%, of 57 endings of 9 low-index faces that aren't polar, each in its smallest cell, at chemical potentials midway between those of the film's equilibria with its two neighbouring solids. In rev-vdW-DF2's tests of this slab with Cl, CO and an adatom, a finer k-mesh than the energies' moved an energy of adsorption by up to 0.007 eV (0.5%), a wider cell (where the site was the same) by 0.009 eV (0.7%), and more held layers by 0.07 eV (5.0%), where the percentages are of those energies' mean size. The film is taken to be this form of the crystal, though it may grow in another, or be amorphous.", "method": "Plane-wave PAW DFT. rev-vdW-DF2 made the structures and vibrations, from starts that learned potentials proposed, and r²SCAN+rVV10, optB88-vdW and RPBE are single points on those structures. optB88-vdW is close kin to rev-vdW-DF2, so their agreement shows little, and RPBE has no dispersion, so it binds large fragments too weakly. A star marks what is adsorbed. Each fragment is alone in its cell on a clean face, where a film that grows is crowded and rough. Energies are electronic, with no zero-point energy unless they say so. The slab is Ni48Si24, with its lowest 32 atoms held, in a cell of 1.05 nm² by 25 Å, with a dipole correction. Its k-mesh is 2×2 shifted for structures and 3×3 for energies, which are extrapolated from a Gaussian smearing of 0.2 eV. Each energy had a search for lower electronic states. rev-vdW-DF2's also tested for a magnet, and the other methods have spin only where it found one. Free molecules and solids were relaxed in rev-vdW-DF2 too, in cells and meshes of their own, and each method has one cutoff for them and the slab. Atoms count as bonded within 1.22 times the sum of their covalent radii plus 0.1 Å, and hollows of different stacking aren't told apart. Wavenumbers are with the slab held still, so by the reduced mass the stretch of a bond to one of its atoms is too low, by up to about half where that atom is much the lighter.", "search": "The learned potential PET-MAD relaxed 112 starts, which were made by docking it at random sites. It then tried 96 changes to the lowest. Another learned potential relaxed 144 more starts. DFT relaxed 4 of the proposed structures.", "known_errors": ["Against 9 binding energies of H, O and small molecules on Ru, Rh and Ir, derived from measurements, the mean absolute error was 0.33 eV (29% of the mean size) in rev-vdW-DF2, 0.49 (43%) in r²SCAN+rVV10, 0.33 (29%) in optB88-vdW and 0.29 (25%) in RPBE. In rev-vdW-DF2, all of them were too strong. RPBE's error is mostly that of NH₃ and two alkanes, which it binds too weakly or not at all. In rev-vdW-DF2, 7 differences between them of over 0.2 eV (0.61 on average) were 25% off, and 100% had the right sign. So rev-vdW-DF2 missed our pass mark (0.2 eV and 25%, with differences under 50% off and 85% right in sign). Trends between faces are barely tested. No measured case had a halogen, a precursor or a large ligand, or was on Mo or a compound.", "A random 75 early fragments were searched again, about three times as hard and from another seed. In rev-vdW-DF2 that found a state over 0.1 eV lower (3% of a mean formation energy) in 6 of them, by at most 0.8 eV. The larger ones among them had had about 50 to 65 starts on PET-MAD, where later ones have 112."], "adsorption_energy_eV": {"reaction": "Hdmap(g) → Hdmap*", "rev-vdW-DF2": -1.79, "r²SCAN+rVV10": -2.11, "optB88-vdW": -1.87, "RPBE": -0.41, "range": "1.70 eV, 110% of their mean size (0.32 eV without RPBE)", "signs": "agree"}, "formation_energy_eV": {"reaction": "5 CH4(g) + H2O(g) + NH3(g) → Hdmap* + 6 H2(g)", "rev-vdW-DF2": 2.72, "r²SCAN+rVV10": 2.97, "optB88-vdW": 2.62, "RPBE": 5.22, "range": "2.60 eV, 77% of their mean size (0.35 eV without RPBE)", "signs": "agree"}, "desorption": {"about": "Whole, by detailed balance with an ideal gas, assuming that every collision sticks with no barrier, on 15 sites a nm². It may react sooner. The adsorbate's atoms vibrate harmonically on a rigid slab, with imaginary modes and those under 50 cm⁻¹ raised to that, which understates the entropy of what is loosely bound.", "°C": [200, 300, 400], "rev-vdW-DF2_zero_point_change_on_adsorbing_eV": 0.08, "free_energy_of_adsorption_at_10_Pa_eV": {"rev-vdW-DF2": [-0.3, 0.0, 0.29], "r²SCAN+rVV10": [-0.62, -0.33, -0.04], "optB88-vdW": [-0.37, -0.08, 0.21]}, "log10_rate_constant_per_s": {"rev-vdW-DF2": [0.7, 3.8, 6.0], "r²SCAN+rVV10": [-2.7, 1.0, 3.5], "optB88-vdW": [-0.1, 3.1, 5.4], "range": [3.4, 2.8, 2.5]}, "unbound_at_this_structure_or_too_weakly_bound_for_a_rate_in": ["RPBE"]}, "in_rev-vdW-DF2": {"bonded": "O to 1 Ni; N to 1 Ni", "bonds_to_the_slab_Å": {"O7–Ni(s)": [2.08], "N12–Ni(s)": [2.07]}, "own_bonds_Å": {"C1–C5": 1.52, "C5–O7": 1.47, "C5–C9": 1.53, "C9–N12": 1.49, "N12–C13": 1.49, "N12–C17": 1.48}, "bader_charge_e": 0.11, "bader_charges_e": {"C1": 0.02, "C5": 0.42, "O7": -1.04, "C9": 0.3, "N12": -0.92, "C13": 0.28, "C17": 0.29}, "work_function_eV": {"clean": 4.95, "with_it": 3.44}, "d_band_centre_of_the_bonded_atoms_when_clean_eV": -1.34, "largest_move_of_a_slab_atom_Å": 0.1, "wavenumbers_cm-1": "49 58 70 110 150 180 200 220 236 271 316 330 353 369 437 451 485 523 528 828 835 895 913 980 1002 1030 1066 1086 1093 1144 1168 1213 1225 1270 1317 1329 1361 1378 1386 1410 1420 1429 1431 1440 1443 1445 1453 2865 2875 2883 2909 2939 2986 2988 2997 3004 3023 3028 3035 3606", "poses_and_their_eV_above_it_on_the_structures_mesh": [["O to 1 Ni; N to 1 Ni", 0.0], ["O to 1 Ni; N to 1 Ni", 0.02], ["O to 1 Ni; N to 1 Ni", 0.17], ["N to 1 Ni", 0.28]], "structure_Å": "C1 0.00 0.00 3.62; H2 0.68 0.08 4.48; H3 -1.00 0.32 3.94; H4 -0.07 -1.06 3.32; C5 0.48 0.85 2.46; H6 -0.18 0.72 1.59; O7 1.83 0.42 2.08; H8 1.86 -0.55 2.14; C9 0.61 2.35 2.77; H10 0.61 2.50 3.87; H11 1.58 2.70 2.39; N12 -0.44 3.22 2.17; C13 -0.16 4.60 2.63; H14 -0.17 4.64 3.74; H15 0.83 4.92 2.26; H16 -0.92 5.28 2.23; C17 -1.78 2.84 2.68; H18 -1.81 2.90 3.78; H19 -2.03 1.82 2.36; H20 -2.52 3.52 2.25; Ni(s) 2.26 0.65 0.05; Ni(s) -0.41 3.19 0.10"}, "run_times": ["a search for a fragment's poses with the learned potential PET-MAD (92 atoms): 832 s on 16 vCPUs (Intel Xeon).", "relaxations with a learned potential, and not DFT (92 atoms): 19 s on one shared H100.", "rev-vdW-DF2 relaxation of a slab, 5 runs (72 to 92 atoms): 23 to 219 s each on 16 vCPUs (AMD EPYC).", "rev-vdW-DF2 single point on a slab, with a search for lower electronic states, 3 runs (72 to 92 atoms): 17 to 374 s each on 16 vCPUs (AMD EPYC, Intel Xeon).", "r²SCAN+rVV10 single point on a slab, with a search for lower electronic states, 2 runs (72 to 92 atoms): 100 to 491 s each on 16 vCPUs (AMD EPYC, Intel Xeon).", "optB88-vdW single point on a slab, with a search for lower electronic states, 2 runs (72 to 92 atoms): 37 to 48 s each on 16 vCPUs (AMD EPYC).", "RPBE single point on a slab, with a search for lower electronic states, 2 runs (72 to 92 atoms): 30 to 49 s each on 16 vCPUs (AMD EPYC, Intel Xeon).", "rev-vdW-DF2 force constants of an adsorbate by finite differences in the DFT code, 4 runs (92 atoms): 869 to 4,030 s each on 16 vCPUs (AMD EPYC, Intel Xeon)."]}